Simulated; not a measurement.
{"formula": "FeCoP", "space_group": "P-62m", "property": "band gap", "method": {"name": "HSE06, without phonons or spin–orbit coupling", "program": "dft", "known_error": "In our tests HSE06 closed several narrow gaps, of up to 0.3 eV, and an optical one of 0.75 eV. A zero can also be false where the real crystal has a lower symmetry."}, "notes": ["The run keeps the crystal's symmetry, so it could miss a gap that needs orbitals or charges to order.", "The remaining notes are on the crystal's structure and ground state.", "r²SCAN puts the magnetic metals Cr, Fe and Co too low in energy beside many of their compounds, so one that has been made can seem unstable, most of all where that element is among its competing phases.", "r²SCAN can give a metal moments that are too large, or that the real one lacks, and can choose the wrong order."], "caution": "The crystal's structure or ground state is in some doubt; see the notes after the results.", "values": {"band_gap_eV": 0.0}, "structure": {"cell": {"a": 5.699, "c": 3.44}, "sites": [["Fe", "3f", 0.4004, 0, 0], ["Co", "3g", 0.742, 0, 0.5], ["P", "1a", 0, 0, 0], ["P", "2d", "1/3", "2/3", 0.5]], "relaxed_in": "r²SCAN", "starting_structure": "a calculated one from the Open Quantum Materials Database"}, "ground_state": {"method": "r²SCAN", "program": "dft", "energy_above_hull_meV_per_atom": 15, "band_gap_eV": 0.0, "magnetic_order": "ferromagnetic", "kind_of_order_is_decided_in_this_method": false}, "notes_on_the_results": {"notes": ["Neither spin has a gap at the Fermi level in HSE06.", "HSE06's result is from a start with a U on the d or f orbitals (but none in the result), which ends 6 meV per atom below the usual start, with no atom moved.", "The remaining notes are on the crystal's structure and ground state.", "The crystal lies 15 meV per atom above another structure of this formula, one from the Materials Project in space group Pnma.", "The magnetic order is undecided, since the lowest states are too close to rank with confidence."]}, "run_times": {"this_property": ["HSE06 single point with band energies, 2 runs (9 atoms, 200 k-points, bands at 6 k-points, spin-polarised): 72 to 81 s each on 16 vCPUs (AMD EPYC).", "HSE06 single point (9 atoms, 200 k-points, spin-polarised): 50 s on 16 vCPUs (AMD EPYC).", "Together these used 54 vCPU-minutes."]}}